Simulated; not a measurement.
{"material": "monolayer PtSe₂ on Ni(111)", "family": "contacts to monolayer semiconductors", "design": {"channel": "PtSe2", "contact": "Ni", "face": null}, "system": "monolayer PtSe₂ on Ni(111)", "channel": "PtSe₂", "contact": "Ni", "contact_structure": "fcc", "contact_face": "(111)", "method": "One unstrained sheet on a slab of the contact, relaxed in r²SCAN+rVV10 by our DFT code, with 0.1 eV of Gaussian smearing, from a structure that the learned potential PET-MAD had chosen and relaxed. The free sheet's HSE06 band edges, with spin–orbit shifts from r²SCAN in VASP, are placed by the electrostatic potential at the sheet's innermost atoms. The values are the cells' weighted mean.", "check_against_measurements": {"summary": "Against published spectra of 18 monolayers on clean conductors (such as those of Bruix et al.), hole barriers were 0.20 eV off (root mean square, and 0.64 at worst), and the change from one channel to another 0.13 eV off, while three monolayer transistors' electron barriers (Xing et al. and Liu et al.) were 0.16 to 0.63 eV under the calculated ones. The change from one contact to another is much less sure: in those spectra it was 0.23 eV off, no better than predicting no change (0.20), and in devices, mostly of thicker flakes that were calculated as one sheet, it was 0.34 eV off against 0.42, a gain that rests on one laboratory's series, with only 5 of 14 large calculated changes measured at half their size or more. One more measured contact gave no result, as its relaxation didn't settle. A later comparison, with one spectrum each of MoSSe, WSSe, PtTe₂, phosphorene, arsenene and PbI₂ (such as that of Sakano et al.), was worse: their hole barriers were 0.38 eV off (0.73 for phosphorene), and a change of channel 0.41 eV, against 0.73 for predicting none. Beyond those, only the dichalcogenides of Mo and W, PtSe₂, InSe and GaSe were compared. The other properties, the metallic compounds and most of the other contacts weren't.", "properties": {"electron barrier": {"bar": "missed, with an error of 0.23 eV in a change of contact in spectra, against 0.20 for predicting no change, though it met the bar in devices and, over all the spectra, for a change of channel", "least_change_taken_as_resolved": "0.45 eV"}, "hole barrier": {"bar": "missed, with an error of 0.23 eV in a change of contact in spectra, against 0.20 for predicting no change, though it met the bar in devices and, over all the spectra, for a change of channel", "least_change_taken_as_resolved": "0.45 eV"}}, "failed": {"a barrier's change between two contacts, against spectra": "an error in a change of 0.23 eV, against a bar of 0.40 and 0.20 for predicting no change, though it beat that against devices"}}, "limits": "This is an ideal, clean and static contact to an undoped sheet, unlike a metal that is evaporated straight onto one. The free sheet's edges are moved rigidly, which leaves out the contact's screening of the gap and the mixing of their states. Barriers read from transistors can be far lower. Only pure Fe, Co and Ni have spin, and no charge density wave is looked for, though a contact's free top layer can relax into one. The sheet can shift one thin slab's work function by up to about 0.3 eV.", "caution": "Some of these results are doubtful; see the notes after them.", "definitions": "The electron barrier is the sheet's conduction edge less the Fermi level, and the hole barrier the Fermi level less its valence edge. The spacing is between the two facing planes of atoms. The work of separation parts the two without letting either relax.", "free_sheet": {"structure": "1T", "lattice_A": [3.684, 3.684], "ionisation_energy_eV": 5.874, "electron_affinity_eV": 4.133}, "values": {"electron_barrier_eV": 1.118, "hole_barrier_eV": 0.623, "work_function_of_slab_underside_eV": 4.975, "vacuum_level_change_on_adding_sheet_eV": 0.06, "rigid_work_of_separation_J_per_m2": 1.661, "spacing_between_outer_planes_A": 2.126}, "cells": [{"contact_thickness": "5 planes", "contact_strains": [0.0022, 0.0022], "area_A2": 47.03, "weight": 0.5, "values": {"electron_barrier_eV": 1.115, "hole_barrier_eV": 0.626, "work_function_of_slab_underside_eV": 4.971, "vacuum_level_change_on_adding_sheet_eV": 0.064, "rigid_work_of_separation_J_per_m2": 1.656, "spacing_between_outer_planes_A": 2.131}, "largest_force_eV_per_A": 0.008, "structure_from_learned_potential": {"cell_A": [[7.369, 0.0, 0.0], [-3.684, 6.382, 0.0], [0.0, 0.0, 26.736]], "symbols": ["Pt", "Se", "Se", "Pt", "Se", "Se", "Pt", "Se", "Se", "Pt", "Se", "Se", "Ni", "Ni", "Ni", "Ni", "Ni", "Ni", "Ni", "Ni", "Ni", "Ni", "Ni", "Ni", "Ni", "Ni", "Ni", "Ni", "Ni", "Ni", "Ni", "Ni", "Ni", "Ni", "Ni", "Ni", "Ni", "Ni", "Ni", "Ni", "Ni", "Ni", "Ni", "Ni", "Ni", "Ni", "Ni", "Ni", "Ni", "Ni", "Ni", "Ni", "Ni", "Ni", "Ni", "Ni", "Ni"], "positions_A": [[0.625, 5.311, 18.391], [0.632, 7.455, 19.728], [2.454, 6.398, 16.96], [-1.229, 8.52, 18.392], [-1.23, 10.635, 19.736], [0.622, 9.565, 16.961], [4.287, 5.311, 18.391], [4.279, 7.455, 19.728], [6.138, 6.381, 17.116], [2.455, 8.509, 18.34], [2.456, 10.615, 19.728], [4.282, 9.564, 16.96], [4.92, -0.004, 14.943], [3.685, 2.138, 14.943], [2.456, 0.001, 14.914], [2.457, 4.255, 14.894], [1.229, 2.137, 14.945], [-0.008, -0.004, 14.946], [0.009, 4.25, 14.944], [-1.228, 2.128, 14.914], [-2.464, 4.25, 14.946], [2.456, 5.673, 12.941], [4.913, 1.418, 12.941], [0.0, 5.673, 12.941], [3.684, 3.545, 12.941], [2.456, 1.418, 12.941], [-2.456, 5.673, 12.941], [1.228, 3.545, 12.941], [0.0, 1.418, 12.941], [-1.228, 3.545, 12.941], [3.684, 4.964, 10.948], [6.141, 0.709, 10.948], [1.228, 4.964, 10.948], [4.913, 2.836, 10.948], [3.684, 0.709, 10.948], [-1.228, 4.964, 10.948], [2.456, 2.836, 10.948], [1.228, 0.709, 10.948], [0.0, 2.836, 10.948], [-2.456, 4.254, 8.967], [-3.684, 6.382, 8.967], [2.456, 4.254, 8.967], [-1.228, 2.127, 8.967], [4.913, 0.0, 8.967], [0.0, 4.254, 8.967], [3.684, 2.127, 8.967], [2.456, 0.0, 8.967], [1.228, 2.127, 8.967], [-1.228, 3.545, 7.0], [-2.456, 5.673, 7.0], [3.684, 3.545, 7.0], [0.0, 1.418, 7.0], [2.456, 5.673, 7.0], [1.228, 3.545, 7.0], [4.913, 1.418, 7.0], [0.0, 5.673, 7.0], [2.456, 1.418, 7.0]]}, "structure_after_dft": {"cell_A": [[7.369, 0.0, 0.0], [-3.684, 6.382, 0.0], [0.0, 0.0, 26.736]], "symbols": ["Pt", "Se", "Se", "Pt", "Se", "Se", "Pt", "Se", "Se", "Pt", "Se", "Se", "Ni", "Ni", "Ni", "Ni", "Ni", "Ni", "Ni", "Ni", "Ni", "Ni", "Ni", "Ni", "Ni", "Ni", "Ni", "Ni", "Ni", "Ni", "Ni", "Ni", "Ni", "Ni", "Ni", "Ni", "Ni", "Ni", "Ni", "Ni", "Ni", "Ni", "Ni", "Ni", "Ni", "Ni", "Ni", "Ni", "Ni", "Ni", "Ni", "Ni", "Ni", "Ni", "Ni", "Ni", "Ni"], "positions_A": [[0.622, 5.307, 18.467], [0.646, 7.462, 19.767], [2.452, 6.382, 17.017], [-1.232, 8.519, 18.467], [-1.232, 10.632, 19.794], [0.614, 9.566, 17.018], [4.282, 5.307, 18.466], [4.258, 7.462, 19.767], [6.137, 6.378, 17.201], [2.452, 8.505, 18.38], [2.452, 10.59, 19.767], [4.291, 9.566, 17.018], [4.918, 0.0, 14.937], [3.688, 2.132, 14.938], [2.456, -0.001, 14.95], [2.456, 4.254, 14.896], [1.224, 2.132, 14.938], [-0.007, 0.001, 14.938], [0.002, 4.248, 14.938], [-1.228, 2.127, 14.921], [-2.459, 4.248, 14.938], [2.456, 5.673, 12.945], [4.913, 1.418, 12.945], [0.0, 5.673, 12.945], [3.684, 3.545, 12.945], [2.456, 1.418, 12.945], [-2.456, 5.673, 12.945], [1.228, 3.545, 12.945], [0.0, 1.418, 12.945], [-1.228, 3.545, 12.945], [3.684, 4.964, 10.947], [6.141, 0.709, 10.947], [1.228, 4.964, 10.947], [4.913, 2.836, 10.947], [3.684, 0.709, 10.947], [-1.228, 4.964, 10.947], [2.456, 2.836, 10.947], [1.228, 0.709, 10.947], [0.0, 2.836, 10.947], [-2.456, 4.254, 8.948], [-3.684, 6.382, 8.948], [2.456, 4.254, 8.948], [-1.228, 2.127, 8.948], [4.913, 0.0, 8.948], [0.0, 4.254, 8.948], [3.684, 2.127, 8.948], [2.456, 0.0, 8.948], [1.228, 2.127, 8.948], [-1.228, 3.545, 6.971], [-2.456, 5.673, 6.971], [3.684, 3.545, 6.971], [0.0, 1.418, 6.971], [2.456, 5.673, 6.971], [1.228, 3.545, 6.971], [4.913, 1.418, 6.971], [0.0, 5.673, 6.971], [2.456, 1.418, 6.971]]}}, {"contact_thickness": "6 planes", "contact_strains": [0.0022, 0.0022], "area_A2": 47.03, "weight": 0.5, "values": {"electron_barrier_eV": 1.121, "hole_barrier_eV": 0.62, "work_function_of_slab_underside_eV": 4.98, "vacuum_level_change_on_adding_sheet_eV": 0.057, "rigid_work_of_separation_J_per_m2": 1.666, "spacing_between_outer_planes_A": 2.122}, "largest_force_eV_per_A": 0.008, "structure_from_learned_potential": {"cell_A": [[7.369, 0.0, 0.0], [-3.684, 6.382, 0.0], [0.0, 0.0, 28.727]], "symbols": ["Pt", "Se", "Se", "Pt", "Se", "Se", "Pt", "Se", "Se", "Pt", "Se", "Se", "Ni", "Ni", "Ni", "Ni", "Ni", "Ni", "Ni", "Ni", "Ni", "Ni", "Ni", "Ni", "Ni", "Ni", "Ni", "Ni", "Ni", "Ni", "Ni", "Ni", "Ni", "Ni", "Ni", "Ni", "Ni", "Ni", "Ni", "Ni", "Ni", "Ni", "Ni", "Ni", "Ni", "Ni", "Ni", "Ni", "Ni", "Ni", "Ni", "Ni", "Ni", "Ni", "Ni", "Ni", "Ni", "Ni", "Ni", "Ni", "Ni", "Ni", "Ni", "Ni", "Ni", "Ni"], "positions_A": [[6.141, 0.008, 20.384], [6.141, 2.123, 21.728], [7.993, 1.053, 18.953], [4.311, 3.181, 20.383], [4.319, 5.325, 21.72], [6.14, 4.268, 18.952], [9.826, -0.003, 20.331], [9.827, 2.103, 21.719], [11.653, 1.053, 18.951], [7.973, 3.18, 20.383], [7.965, 5.324, 21.719], [9.824, 4.251, 19.108], [4.913, 0.01, 16.936], [3.694, 2.122, 16.935], [2.457, 0.0, 16.904], [2.456, 4.255, 16.905], [1.22, 2.122, 16.937], [0.0, 0.009, 16.934], [-0.008, 4.25, 16.937], [6.142, 2.127, 16.886], [4.921, 4.25, 16.935], [2.456, 5.673, 14.934], [4.913, 1.418, 14.934], [0.0, 5.673, 14.934], [3.684, 3.545, 14.934], [2.456, 1.418, 14.934], [-2.456, 5.673, 14.934], [1.228, 3.545, 14.934], [0.0, 1.418, 14.934], [-1.228, 3.545, 14.934], [3.684, 4.964, 12.942], [6.141, 0.709, 12.942], [1.228, 4.964, 12.942], [4.913, 2.836, 12.942], [3.684, 0.709, 12.942], [-1.228, 4.964, 12.942], [2.456, 2.836, 12.942], [1.228, 0.709, 12.942], [0.0, 2.836, 12.942], [-2.456, 4.254, 10.948], [-3.684, 6.382, 10.948], [2.456, 4.254, 10.948], [-1.228, 2.127, 10.948], [4.913, 0.0, 10.948], [0.0, 4.254, 10.948], [3.684, 2.127, 10.948], [2.456, 0.0, 10.948], [1.228, 2.127, 10.948], [-1.228, 3.545, 8.967], [-2.456, 5.673, 8.967], [3.684, 3.545, 8.967], [0.0, 1.418, 8.967], [2.456, 5.673, 8.967], [1.228, 3.545, 8.967], [4.913, 1.418, 8.967], [0.0, 5.673, 8.967], [2.456, 1.418, 8.967], [0.0, 2.836, 7.0], [-1.228, 4.964, 7.0], [4.913, 2.836, 7.0], [1.228, 0.709, 7.0], [3.684, 4.964, 7.0], [2.456, 2.836, 7.0], [6.141, 0.709, 7.0], [1.228, 4.964, 7.0], [3.684, 0.709, 7.0]]}, "structure_after_dft": {"cell_A": [[7.369, 0.0, 0.0], [-3.684, 6.382, 0.0], [0.0, 0.0, 28.727]], "symbols": ["Pt", "Se", "Se", "Pt", "Se", "Se", "Pt", "Se", "Se", "Pt", "Se", "Se", "Ni", "Ni", "Ni", "Ni", "Ni", "Ni", "Ni", "Ni", "Ni", "Ni", "Ni", "Ni", "Ni", "Ni", "Ni", "Ni", "Ni", "Ni", "Ni", "Ni", "Ni", "Ni", "Ni", "Ni", "Ni", "Ni", "Ni", "Ni", "Ni", "Ni", "Ni", "Ni", "Ni", "Ni", "Ni", "Ni", "Ni", "Ni", "Ni", "Ni", "Ni", "Ni", "Ni", "Ni", "Ni", "Ni", "Ni", "Ni", "Ni", "Ni", "Ni", "Ni", "Ni", "Ni"], "positions_A": [[6.137, 0.008, 20.454], [6.138, 2.122, 21.783], [7.983, 1.056, 19.006], [4.307, 3.178, 20.454], [4.331, 5.333, 21.754], [6.138, 4.253, 19.005], [9.822, -0.006, 20.366], [9.822, 2.081, 21.754], [11.66, 1.056, 19.006], [7.968, 3.178, 20.454], [7.944, 5.333, 21.754], [9.822, 4.249, 19.188], [4.91, 0.004, 16.934], [3.687, 2.123, 16.934], [2.456, -0.0, 16.923], [2.456, 4.254, 16.943], [1.225, 2.123, 16.934], [0.001, 0.004, 16.934], [-0.005, 4.254, 16.934], [6.141, 2.127, 16.895], [4.917, 4.253, 16.934], [2.456, 5.673, 14.941], [4.913, 1.418, 14.941], [0.0, 5.673, 14.941], [3.684, 3.545, 14.941], [2.456, 1.418, 14.941], [-2.456, 5.673, 14.941], [1.228, 3.545, 14.941], [0.0, 1.418, 14.941], [-1.228, 3.545, 14.941], [3.684, 4.964, 12.947], [6.141, 0.709, 12.947], [1.228, 4.964, 12.947], [4.913, 2.836, 12.947], [3.684, 0.709, 12.947], [-1.228, 4.964, 12.947], [2.456, 2.836, 12.947], [1.228, 0.709, 12.947], [0.0, 2.836, 12.947], [-2.456, 4.254, 10.942], [-3.684, 6.382, 10.942], [2.456, 4.254, 10.942], [-1.228, 2.127, 10.942], [4.913, 0.0, 10.942], [0.0, 4.254, 10.942], [3.684, 2.127, 10.942], [2.456, 0.0, 10.942], [1.228, 2.127, 10.942], [-1.228, 3.545, 8.943], [-2.456, 5.673, 8.943], [3.684, 3.545, 8.943], [0.0, 1.418, 8.943], [2.456, 5.673, 8.943], [1.228, 3.545, 8.943], [4.913, 1.418, 8.943], [0.0, 5.673, 8.943], [2.456, 1.418, 8.943], [0.0, 2.836, 6.967], [-1.228, 4.964, 6.967], [4.913, 2.836, 6.967], [1.228, 0.709, 6.967], [3.684, 4.964, 6.967], [2.456, 2.836, 6.967], [6.141, 0.709, 6.967], [1.228, 4.964, 6.967], [3.684, 0.709, 6.967]]}}], "notes_on_the_results": {"notes": ["the sheet is chemically bound, by over 1 J/m², so mixed states may lie in its gap, and the barriers only say where the free sheet's edges would lie"]}, "run_times": ["starting structure from the learned potential PET-MAD, 2 runs (57 to 66 atoms): 45 to 58 s each on 16 vCPUs (AMD EPYC).", "r²SCAN+rVV10 relaxation in our DFT code, 2 runs (57 to 66 atoms): 334 to 472 s each on 60 vCPUs (AMD EPYC).", "r²SCAN+rVV10 single point in our DFT code, 2 runs (57 to 66 atoms): 785 to 1,583 s each on 60 vCPUs (AMD EPYC).", "r²SCAN+rVV10 single points on the whole and its two parts in our DFT code, 2 runs (57 to 66 atoms): 340 to 387 s each on 60 vCPUs (AMD EPYC)."]}